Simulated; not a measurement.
{"formula": "Zr4AuGa3", "space_group": "Pmm2", "property": "optical response and colour of a metal", "method": {"name": "r²SCAN", "program": "dft", "known_error": "In our tests on 21 metals, its reflectance near 633 nm missed the measured one by 4 percentage points in the median, but by 19 to 28 in copper, TiN and AuAl₂, and in an earlier test by 38 in VN."}, "notes": ["The spectrum is that of independent particles, without local fields or spin–orbit coupling. The free electrons' damping isn't calculated, but taken as 0.1 eV. The transitions between bands are smeared by 0.1 eV, and their lifetimes, which would smooth peaks and dips, are left out.", "A reflectance is a flat surface's at normal incidence, and the colour is that of its mirror reflection in daylight. They and ε are means over polarisations. The film is free-standing and has that mean ε, and the sunlight is AM1.5G. The sphere is far smaller than the wavelength, and a value for a range is a mean over photon energy.", "The lowest plasmon is taken as the first energy at which ε₁ rises through zero with an ε₂ under 2, or under 5 if that zero is sharp. The strongest peak of energy loss can lie far higher. Over 8 eV ε₁ often grazes zero, so the plasmon can be many eV wide, and another zero could have counted. Its energy hasn't been tested against measurement."], "structure": {"cell": {"a": 3.89, "b": 3.895, "c": 10.377}, "sites": [["Zr", "1a", 0, 0, 0], ["Zr", "1b", 0, 0.5, 0.2812], ["Zr", "1c", 0.5, 0, 0.4893], ["Zr", "1d", 0.5, 0.5, 0.7866], ["Au", "1a", 0, 0, 0.7202], ["Ga", "1b", 0, 0.5, 0.5509], ["Ga", "1c", 0.5, 0, 0.2181], ["Ga", "1d", 0.5, 0.5, 0.0582]], "relaxed_in": "r²SCAN", "starting_structure": "a calculated one from the Alexandria database"}, "values": {"unscreened_plasma_energy_of_free_electrons_eV": 3.38, "least_unscreened_plasma_energy_over_polarisations_eV": 1.98, "polarisation_of_plasmon_and_onset": "along b", "lowest_plasmon_eV": 15.31, "interband_onset_eV": null, "reflectance_percent": {"450 nm": 41, "550 nm": 42, "633 nm": 48, "650 nm": 49}, "permittivity_at_633_nm": {"ε1": -0.13, "ε2": 13}, "interband_ε2": {"0.5 eV": 57, "0.75 eV": 43, "1 eV": 32, "1.25 eV": 20, "1.5 eV": 18, "2 eV": 13, "3 eV": 12, "5 eV": 8.6}, "plasmonic_quality_−ε1/ε2_at_633_nm": 0.01, "colour_CIELAB": {"L*": 71, "a*": 4, "b*": 2, "C*": 4}, "sunlight_absorbed_by_an_opaque_piece_percent": 47, "daylight_through_a_10_nm_film_percent": 35, "width_of_hyperbolic_range_eV": 0.0, "absorption_of_a_small_sphere_in_water_um2_per_um3": {"400 to 700 nm": 17, "700 to 1350 nm": 7.1}, "mean_interband_ε2_from_800_to_2500_nm": 32}, "ground_state": {"method": "r²SCAN", "program": "dft", "energy_above_hull_meV_per_atom": 47, "magnetic_order": "none"}, "notes_on_the_results": {"notes": ["The free electrons' plasma energy is 3.38 eV (3.2 along a, 4.4 along b and 2.0 along c). The plasmon is given for light polarised along b, where the crystal conducts best. That polarisation's ε₁ first rises through zero at 1.61 eV, but with an ε₂ of 12 that is too damped to count as a plasmon. The lowest zero that is sharp, or has little loss, is the plasmon at 15.31 eV.", "Up to 8 eV, the mean ε₂ of the transitions between bands has a local peak of 12 at 6.5 eV. For light polarised along b, the ε₂ of the transitions between bands is already over 1 at 0.3 eV, the lowest energy that is looked at, so no onset is given. A clear window, in which it stays under 1 just above the plasmon, is looked for only where the plasmon lies under 5 eV.", "At 633 nm, by axis, ε is −0.19 + 14i along a, 1.8 + 14i along b and −2.0 + 12i along c. Depending on the polarisation, it reflects 49% along a, 46% along b and 49% along c, a contrast of 3 points.", "The absorption of a small sphere of it in water has no strong, clear peak between 0.5 and 5 eV, but rises to 44 μm² per μm³ by 5 eV. The sphere's plasmon needs ε₁ near −3.5 and a small ε₂.", "From 1.20 eV to 2.11 eV, ε₁ is negative for one polarisation and positive for another, and that is the widest of several such stretches. But to count as hyperbolic it has to be larger in size than ε₂ in both, and no such range is 0.05 eV wide. Within that stretch it comes nearest at 1.80 eV, where ε is −1.4 + 18i along a, 2.6 + 14i along b and −3.9 + 15i along c."]}, "run_times": {"this_property": ["r²SCAN single point with independent-particle optics (8 atoms, 384 k-points, 192-point k-mesh for the optics, 122 bands, k·p interpolation between the k-points): 74 s on 4 vCPUs (AMD EPYC)."]}}